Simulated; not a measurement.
{"formula": "CaV2O5", "space_group": "Pmmn", "property": "core-level shift in X-ray photoemission", "of": {"line": "V 2p", "reference": "vanadium, in space group 229"}, "method": {"name": "r²SCAN without a U or spin–orbit coupling, with a core electron lifted to the lowest empty level on one atom in a supercell of 64 atoms, and the valence electrons relaxed (ΔSCF). Our own script subtracts the reference crystal's result", "program": "VASP 6.6.1, with our DFT code and pydefect 0.10.1 for a charged supercell's images", "known_error": "Our only tests on magnets were ten lines of Fe, Co, Ni, NiO, Co₃Sn₂S₂, CuBi₂O₄ and VN (to which r²SCAN gives moments), of which divalent Cu's lay 1.9 eV below the measured one with the electron lifted as here, and the others from 0.7 below to 0.4 above, while in ionic oxides without moments most lines were about 1 eV too high."}, "notes": ["Counted from the valence band's top, as the known error's measurements of such crystals are too, a shift tells as much of that top as of the atom's charge. Counted from the Fermi level, as most spectra are, the line would lie higher by up to that top's real distance from the conduction band. The top is r²SCAN's, whose error differs between kinds of state, so a small shift between two crystals with unlike tops may be the functional's.", "A positive shift is a higher binding energy than the reference's. The initial-state part is from the level's depth in the ground state, and the screening part is positive where the hole is screened less well than in the reference. Satellites, vibrations and surfaces are left out.", "The reference was calculated at its measured structure.", "The remaining notes are on the crystal's structure and ground state.", "r²SCAN+U can choose the wrong magnetic order, or give one to a crystal that really has none.", "A U can give moments to a compound with one d electron that really has none, as it does the metal SrVO₃, and VO₂, whose ions really pair."], "structure": {"origin_choice": 2, "cell": {"a": 3.57, "b": 11.334, "c": 4.943}, "sites": [["Ca", "2a", 0.25, 0.25, 0.1525], ["V", "4e", 0.25, 0.5966, 0.3878], ["O", "2b", 0.25, 0.75, 0.5463], ["O", "4e", 0.25, 0.0745, 0.4644], ["O", "4e", 0.25, 0.6242, 0.0601]], "relaxed_in": "r²SCAN+U (U = 1 eV on V)", "starting_structure": "a calculated one from the Materials Project"}, "values": {"binding_energy_from_the_valence_band_top_eV": 514.08, "binding_energy_shift_eV": 1.98, "initial_state_part_eV": 1.48, "screening_part_eV": 0.5, "counted_from": "the valence band's top", "reference_counted_from": "the Fermi level"}, "ground_state": {"method": "r²SCAN+U", "program": "our DFT code", "energy_above_hull_meV_per_atom": 0, "magnetic_order": "antiferromagnetic"}, "notes_on_the_results": {"notes": ["The spins were started in the crystal's antiferromagnetic order, but without its U. The reference, vanadium, is calculated with no moments allowed, so any shift includes what the moments themselves do. The calculated moment on V, if it is real, would split the line into a multiplet. That is left out, since the level is averaged over both spins, so a spectrum's tallest peak may lie elsewhere. The hole changes its atom's valence moment from 0.7 to 1.6 μB. A real line then has satellites, and this is the energy of its best screened part.", "In r²SCAN, whose gaps are usually too narrow, the hole pulls an empty level down to the valence band, and electrons fall into it. That makes the energy less sure than usual. With the core electron taken out, the supercell's charge then spreads through that band, and a point charge's correction for its periodic images doesn't apply. So the energy is a neutral supercell's, in which the core electron stays, and which has no such correction. That stands for photoemission with the lowered level filled, since taking an electron from the valence band's top, far from the hole, costs nothing on this scale. If a real hole pulls such a level down too, its line has satellites, and this is the energy of its best screened part.", "The level's depth is from the crystal's own cell, and the screening part from two runs of the supercell with the same settings, with the hole and without. There the hole's atom is a species of its own, and the others may have softer PAW files. The neutral supercell was run beside a charged one, and is taken since its energy is lower than that one's with the correction. Its valence band's top is placed by a further run of the crystal's own cell, with the other atoms' PAW files."]}, "run_times": {"this_property": ["Our DFT code, PBEsol+U DFPT permittivity and Born charges with their ground state (16 atoms, 180 k-points, 480-point k-mesh for the field's response in a reduced basis, spin-polarised): 4.2 min on 16 vCPUs (AMD EPYC).", "pydefect, image-charge correction: 2 s on 4 vCPUs (AMD EPYC).", "Its runs, timed or not, include those on its reference."]}}